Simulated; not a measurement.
{"formula": "Mn2FeRu", "space_group": "P4mm", "property": "relaxed structure and formation energy", "method": {"name": "r²SCAN", "program": "dft", "known_error": "On magnetic metals in our tests, it missed measured formation enthalpies by 0.08 eV per atom and volumes by 2% on average. Its competing phases and elements may have used any of our builds. Put on one zero, their energies agreed within 0.13 meV per atom in nine of ten, but about one magnetic run in fifty ended in another state."}, "notes": ["A learned potential took the relaxation's first steps, and DFT finished it. No distortion of lower symmetry was looked for, except any that an order of spins or orbitals brings, so the crystal may be unstable against one.", "The hull is built from a list of measured and predicted phases of these elements, in the same method. Most of those were relaxed by a learned potential and then loosely by DFT, which in a few left the potential's cell as it was.", "In our tests the cohesive energies of 22 transition metals missed by 0.4 eV per atom on average, and a compound carries its elements' errors in proportion.", "The states at the Fermi level are averaged over about 0.1 eV.", "A label such as Mn1 counts that element's sites, in the structure's order.", "The formation energy is relative to antiferromagnetic δ-Mn (lower in r²SCAN than its usual form), ferromagnetic bcc Fe and hcp Ru.", "Our list of phases has no other structure of this formula, so none was compared.", "r²SCAN puts the magnetic metals Cr, Fe and Co too low in energy beside many of their compounds, so one that has been made can seem unstable, most of all where that element is among its competing phases. In our tests, the formation energies of CoSb, Co₂P, Zr₂Co, HfCo₂, FeGe, FeSi and Cr₃Si lay about 0.1 to 0.2 eV per atom above measured ones, but those of Pt's alloys with Cr or Fe (CrPt₃, FePt, FePt₃ and Fe₃Pt) lay about as far below.", "r²SCAN can give a metal moments that are too large, or that the real one lacks, and can choose the wrong order.", "r²SCAN's large moments on Mn made several metals' volumes over 5% too large in our tests."], "caution": "Some of these results are doubtful; see the notes after them.", "values": {"formation_energy_eV_per_atom": -0.019, "energy_above_hull_meV_per_atom": 87, "cohesive_energy_eV_per_atom": 4.37, "band_gap_eV": 0.0, "states_at_fermi_level_per_eV_per_atom": 0.72, "unenhanced_sommerfeld_coefficient_mJ_per_K2_per_mol_of_atoms": 1.69, "density_g_per_cm3": 8.31, "volume_Å3_per_atom": 13.33, "magnetic_order": "ferrimagnetic", "kind_of_order_is_decided_in_this_method": true, "net_moment_μB_per_formula_unit": 3.23, "dimensions_of_bonding": 3, "is_polar": true, "nearest_neighbours_Å": {"Fe–Ru": 2.54, "Mn–Fe": 2.59, "Mn–Mn": 2.6}, "neighbours": {"Mn1": "8 Mn (4 at 2.60 and 4 at 3.04 Å), 4 Ru at 2.62 Å and 2 Fe at 2.85 and 2.91 Å", "Mn2": "4 Fe at 2.59 Å, 8 Mn (4 at 2.60 and 4 at 3.04 Å) and 2 Ru at 2.80 and 2.96 Å", "Fe": "4 Ru at 2.54 Å and 6 Mn (4 at 2.59, 1 at 2.85 and 1 at 2.91 Å)", "Ru": "4 Fe at 2.54 Å, 6 Mn (4 at 2.62, 1 at 2.80 and 1 at 2.96 Å) and 4 Ru at 3.04 Å"}, "shortest_distances_of_other_pairs_Å": {"Fe–Fe": 3.04}, "lowest_mixture_of_other_formulas": [{"formula": "Mn3Ru", "space_group": "P4/mmm", "share_of_atoms": 0.5, "formation_energy_eV_per_atom": -0.151, "structure_is_from": "our own calculations"}, {"formula": "MnRu", "space_group": "Pm-3m", "share_of_atoms": 0.25, "formation_energy_eV_per_atom": -0.122, "structure_is_by_analogy": true}, {"formula": "Fe", "share_of_atoms": 0.25}], "energy_above_that_mixture_meV_per_atom": 87}, "structure": {"cell": {"a": 3.042, "c": 5.763}, "sites": [["Mn", "1a", 0, 0, 0], ["Mn", "1b", 0.5, 0.5, 0.2541], ["Fe", "1a", 0, 0, 0.5053], ["Ru", "1b", 0.5, 0.5, 0.7407]], "relaxed_in": "r²SCAN", "before_relaxation": {"source": "a calculated one from the Alexandria database", "space_group": "Pmm2", "cell": {"a": 2.595, "b": 3.626, "c": 5.147}, "sites": [["Mn", "1a", 0, 0, 0], ["Mn", "1d", 0.5, 0.5, 0.2475], ["Fe", "1a", 0, 0, 0.4931], ["Ru", "1d", 0.5, 0.5, 0.7436]]}}, "notes_on_the_results": {"notes": ["The crystal's relaxation moved far from the starting structure.", "The crystal's relaxation began in space group Pmm2 with 4 atoms in the primitive cell, and ended within 0.03 Å of the higher symmetry of space group P4mm."]}, "run_times": {"relaxation_and_ground_state": ["The learned potential PET-OMat, first guess at the structure, which DFT may not use (4 atoms): 8 s on 4 vCPUs (AMD EPYC).", "r²SCAN single point, 24 runs (spin-polarised): from 5 s (4 atoms, 210 k-points) to 18 s (8 atoms, 392 k-points, light settings) on 4 vCPUs (AMD EPYC), summing to 3.9 min.", "r²SCAN single point, 15 runs (8 atoms, spin-polarised, light settings): from 7 s (392 k-points) to 10 s (432 k-points) on 16 vCPUs (AMD EPYC), summing to 1.9 min.", "r²SCAN relaxation, 13 runs (spin-polarised): from 6 s (4 atoms, 700 k-points, 4 steps) to 21 s (4 atoms, 3,888 k-points, 5 steps) on 16 vCPUs (AMD EPYC), summing to 3.0 min.", "r²SCAN single point, 3 runs (4 atoms, spin-polarised, light settings): from 21 s (880 k-points) to 23 s (784 k-points) on 4 vCPUs (AMD EPYC), summing to 66 s.", "r²SCAN single point with band energies (4 atoms, 3,840 k-points, bands at 606 k-points, spin-polarised): 13 s on 16 vCPUs (AMD EPYC).", "Together these used 1.7 vCPU-hours."]}}